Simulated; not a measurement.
{"formula": "MnPdTiSe4", "space_group": "Cm", "property": "plasma frequency and Fermi velocity", "method": {"name": "r²SCAN", "program": "The DFT code and BoltzTraP2 26.3.1", "known_error": "In our tests on 28 metals, its plasma frequencies missed the measured ones by 13% in the median and were mostly too high, most of all in the magnets Fe and FeSn, at 1.7 and 2.6 times the measured."}, "notes": ["BoltzTraP2 interpolated the bands from 414 irreducible k-points. The sums over the Fermi surface are at 300 K, without spin–orbit coupling. The plasma frequency is Drude's, unscreened. All electrons are taken to have one mean free path λ, which isn't calculated. Correlations that make electrons heavier are left out.", "These are the figures of the magnetic order that is given, and can change much with that order.", "The remaining notes are on the crystal's structure and ground state.", "Without a U, r²SCAN can turn an insulating sulfide or selenide with moments into a metal, as r²SCAN did GaV₄S₈ in our tests, though most such metals had no gap in HSE06 either.", "r²SCAN can give a metal moments that are too large, or that the real one lacks, and can choose the wrong order."], "structure": {"cell": {"a": 13.586, "b": 3.652, "c": 6.368, "beta": 116.58}, "sites": [["Mn", "2a", 0, 0, 0], ["Pd", "2a", 0.249, 0, 0.2982], ["Ti", "2a", 0.7408, 0, 0.6876], ["Se", "2a", 0.1069, 0, 0.4636], ["Se", "2a", 0.3529, 0, 0.0149], ["Se", "2a", 0.628, 0, 0.9711], ["Se", "2a", 0.882, 0, 0.5544]], "relaxed_in": "r²SCAN", "starting_structure": "a calculated one from the Open Quantum Materials Database"}, "values": {"plasma_frequency_eV": 2.44, "rms_fermi_velocity_1e5_m_per_s": 3.08, "resistivity_times_mean_free_path_1e-16_ohm_m2": 27.2, "lowest_plasma_frequency_eV": 2.01, "highest_plasma_frequency_eV": 2.78, "resistivity_times_mean_free_path_along_best_axis_1e-16_ohm_m2": 22.3, "resistivity_times_mean_free_path_along_worst_axis_1e-16_ohm_m2": 36.7, "spin_polarisation_of_current_percent": 13}, "ground_state": {"method": "r²SCAN", "program": "dft", "energy_above_hull_meV_per_atom": 88, "magnetic_order": "ferrimagnetic"}, "notes_on_the_results": {"notes": ["The plasma frequency is 2.78 eV at 16° from the normal to the ab plane, 2.47 along b and 2.01 at 16° from a, with a root mean square of 2.44.", "The resistivity times λ is 22.3 × 10⁻¹⁶ Ω m² at 20° from the normal to the ab plane, 26.2 along b and 36.7 along [10−1], with a harmonic mean of 27.2.", "The mean plasma frequency is 1.83 eV for the majority spin and 1.61 eV for the minority spin, which add in squares. In these sums the two spins have 0.20 and 0.29 states per eV and atom, with root-mean-square velocities of 3.64 and 2.63 × 10⁵ m/s. With one relaxation time, the current's spin polarisation is 13%, in favour of the majority spin."]}, "run_times": {"this_property": ["r²SCAN single point with band energies, 3 runs (7 atoms, 768 k-points, spin-polarised): from 44 s (bands at 146 k-points) to 54 s (bands at 320 k-points) on 16 vCPUs (AMD EPYC), summing to 2.5 min.", "BoltzTraP2, band interpolation and Boltzmann transport, 2 runs (7 atoms, 6 bands): 5 s (146 irreducible k-points) and 6 s (414 irreducible k-points) on 4 vCPUs (AMD EPYC).", "Together these used 41 vCPU-minutes."]}}